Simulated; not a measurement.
{"formula": "La6SeCl8", "space_group": "R-3", "property": "orbital make-up of the electronic states", "method": {"name": "r²SCAN+rVV10, with Löwdin's projections of the states", "program": "our DFT code", "known_error": "In our tests on 61 crystals, our DFT code and VASP agreed within 0.05 eV on a centre and 1 point on a share nine times in ten, but another choice of orbitals often changes a share by 10 to 60% of itself, and typically moves a centre by 0.1 eV, or by 0.3 for an early metal's d and 0.7 for a metal's p."}, "notes": ["Our DFT code projects the states on free atoms' orbitals, made orthogonal by Löwdin's method, and our own script averages over energy, so counts and shares are approximate.", "A shell's centre is the mean energy of the middle 80% of its filled states, over all its element's atoms, and its marks are the means around their 10% and 90% points. Its count includes its share of the bonds, so a formally empty shell has one too.", "Energies are from the Fermi level, and states are counted down to −12 eV, or −17 for La 5d, Se 4p and Cl 3p. A shell may have gaps between its marks, so its centre is a mean and needn't be a level. Weight in a distant band can pull a mark far out, and the centre too.", "Densities of states are of both spins, and are converged to about 5%, except beside narrow peaks and in dips. Those at the Fermi level are averaged over about 0.1 eV, so beside a steep edge they take in its tail.", "The rest of the states lies in shells that aren't named, such as most elements' outer s, or in no orbital, as between the atoms. Most metals' empty p shells aren't projected on, so their neighbours' counts and shares take in part of that weight.", "The d shell of La is wide enough to take in part of the neighbours' states, so its weight in the filled states and at the Fermi level can be too high.", "The f shell of La is empty in the free atom, so its count is mixed in from other states, and its weight in the filled states and at the Fermi level depends much on the projection.", "These states are calculated without spin–orbit coupling, which would split Se 4p."], "structure": {"cell": {"a": 7.196, "c": 27.819}, "sites": [["La", "18f", 0.0009, 0.3426, 0.9417], ["Se", "3a", 0, 0, 0], ["Cl", "6c", 0, 0, 0.3336], ["Cl", "18f", 0.0013, 0.3259, 0.1183]], "relaxed_in": "r²SCAN+rVV10", "starting_structure": "a calculated one from the Alexandria database"}, "values": {"filled_shells": {"La 5d": {"electrons_per_atom": 2.0, "centre_eV": -3.17, "lower_mark_eV": -7.5, "upper_mark_eV": -0.2}, "La 4f": {"electrons_per_atom": 0.2, "centre_eV": -2.24, "lower_mark_eV": -6.5, "upper_mark_eV": -0.1}, "Se 4p": {"electrons_per_atom": 4.3, "centre_eV": -4.64, "lower_mark_eV": -5.7, "upper_mark_eV": -4.4}, "Cl 3p": {"electrons_per_atom": 5.2, "centre_eV": -6.11, "lower_mark_eV": -7.7, "upper_mark_eV": -5.2}}, "states_at_the_fermi_level_per_eV_per_atom": 0.49, "mean_states_per_eV_per_atom_in_ranges_from_the_fermi_level": {"−1.5 to 0 eV": 0.34, "−0.3 to 0 eV": 0.44, "0 to 0.3 eV": 0.44, "0 to 1.5 eV": 1.29}, "shares_at_the_fermi_level_percent": {"La 5d": 69, "La 4f": 20, "Cl 3p": 3, "Se 4p": 1, "the rest": 7}, "states_at_the_fermi_level_per_eV_per_atom_of_its_element": {"La 5d": 0.84, "La 4f": 0.25, "Se 4p": 0.05, "Cl 3p": 0.031}}, "ground_state": {"method": "r²SCAN+rVV10", "program": "our DFT code", "energy_above_hull_meV_per_atom": 62, "magnetic_order": "none"}, "notes_on_the_results": {"notes": ["Within 1.5 eV of the Fermi level the density of states, per eV and atom and averaged over about 0.1 eV, is highest (7.00) at the upper end of that range. Within 1.5 eV of the Fermi level it is lowest (0.24) at the lower end of that range."]}, "run_times": {"this_property": ["Our DFT code, r²SCAN+rVV10 single point with density of states (15 atoms, 6×6×6 k-mesh, 11×11×11 k-mesh for the density of states): 97 s on 16 vCPUs (Intel Xeon)."]}}